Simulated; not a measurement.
{"material": "amorphous Si₁O₁.₄₅N₀.₃₆ on monolayer MoS₂", "family": "amorphous insulators on monolayer channels", "design": {"channel": "MoS2", "host": "Si", "guest": "Si", "share": 0.3, "nitrogen": 0.2}, "what": "one periodic stack of amorphous Si₁O₁.₄₅N₀.₃₆ and monolayer MoS₂, with two interfaces", "formula": "Mo12H8N18O71S24Si47", "method": "A stack is periodic, with one perfect trigonal prismatic sheet of 12 formula units between the two faces of a film of the insulator. The film was melted and quenched alone by the learned potential PET-MAD, with every mass set to 25 u, and four hydrogens on each face, which extra anions balance (two H₂O in an oxide). Restraints kept it within 21 Å, the anions apart, and each hydrogen on an anion near its face. That potential, with D3's dispersion, laid the sheet on the film and set the stack's height. Then r²SCAN+rVV10 relaxed its atoms for up to about eight steps at Γ, and r²SCAN at one other k-point lined up the sheet and the film's middle by the potentials at their atoms. The insulator's edges are medians over 6 cells of the glass alone, which PET-MAD quenched and r²SCAN relaxed. They are from PBE0 with 1/ε∞ of exact exchange, in one snapshot of PET-MAD's zero-point and 300 K vibrations. The sheet is cut from the 2H crystal, as r²SCAN+rVV10 relaxes that. Its edges are the free sheet's in HSE06, each moved as spin–orbit coupling moves r²SCAN's. The code is our DFT code, but for the crystal, the spin–orbit shifts and the glass's ε∞, which are VASP's.", "check_against_measurements": {"summary": "This method failed its check, against 20 barriers for holes by photoemission on MoS₂ and WS₂ of one or more layers. A change of insulator was 1.31 eV off (root mean square), where 0.5 was allowed and predicting no change gives 1.28. The values were 1.0 eV off, and the worst, one each of TiO₂ and ZnO, 2.5 eV. Three changes of channel on silica were 0.95 eV off, against 0.57. Six conduction edges by internal photoemission were from 0.4 eV too low to 1.4 eV too high. These figures are from before hydrogen was tethered to the anions in the melt. The channel's gap, which the barrier for electrons subtracts, is unchecked, as are the density, the permittivity and the bonds.", "properties": {}}, "caveats": ["The barriers rest on the dipoles of the film's faces, which the potential and the assumed amount of hydrogen set, and the standard errors leave that out. The potential feels no long-range field, and nothing keeps a film unpolarised. So a stack's barriers are for the film's middle, between faces whose own can differ by 2 eV. An insulator that is grown on a sheet may meet it quite differently, and its screening of the sheet's gap isn't included.", "A stack has a gap if r²SCAN gives it over 0.3 eV at its one k-point. The others are averaged in, and the mean is unsound if they are the majority.", "By our own rule, a cell is partly crystallised if its cations' strongest Bragg peak is over half a perfect crystal's. Glassy ones have 0.15 to 0.4 of it, and some lie between.", "The hybrid's gaps of these glasses can miss those of real films by about 2 eV either way. Silica's is 9.9 eV against a measured 8.9 (Afanas'ev and Stesmans, 2000).", "The quick quench leaves defects in some films, such as molecules of water, or silicon with under four anions."], "against_photoemission": "This very pair wasn't compared. In the check's SiO₂ on monolayer MoS₂, the insulator's conduction edge over the channel's valence edge is 1.41 eV above one group's measured value. In the check's SiO₂ on multilayer MoS₂, the insulator's conduction edge over the channel's valence edge is 0.97 eV above one group's measured value. Nitrogen moves the valence edge, and this design may miss by another amount.", "this_stack": {"electron_barrier_ev": 2.495, "hole_barrier_ev": 2.806, "r2scan_gap_at_one_k_point_ev": 0.736}, "mean_of_all_stacks": {"electron_barrier_ev": 2.884, "hole_barrier_ev": 2.424, "percent_with_a_gap": 75.0}, "partly_crystallised": false, "strongest_bragg_peak_of_the_cations": 0.187, "closest_pair_across_without_hydrogen": {"atoms": "S–N", "angstrom": 3.07}, "hydrogens_on_no_anion": 0, "quench_ps": 13.8, "structure_from_learned_potential": {"lattice_angstrom": [[11.0, 0.0, 0.0], [-5.5, 9.526, 0.0], [0.0, 0.0, 27.379]], "sites_fractional": [["Mo", 0.1668, 0.6672, 0.0564], ["S", 0.8315, 0.333, 0.0004], ["S", 0.8332, 0.3339, 0.1134], ["Mo", 0.3326, 0.0004, 0.0569], ["S", 0.9989, 0.6666, 0.9999], ["S", 0.9988, 0.6668, 0.1129], ["Mo", 0.1653, 0.1675, 0.0572], ["S", 0.8328, 0.8347, 0.0004], ["S", 0.8329, 0.8349, 0.1137], ["Mo", 0.3332, 0.5009, 0.0569], ["S", 0.0001, 0.167, 1.0], ["S", 0.9994, 0.1677, 0.114], ["Mo", 0.5005, 0.8346, 0.0568], ["S", 0.1666, 0.5, 0.9998], ["S", 0.1661, 0.501, 0.113], ["Mo", 0.4984, 0.3336, 0.0571], ["S", 0.1662, 0.0013, 0.0002], ["S", 0.166, 0.0005, 0.1137], ["Mo", 0.6655, 0.668, 0.057], ["S", 0.3319, 0.3337, 0.0003], ["S", 0.332, 0.3344, 0.114], ["Mo", 0.8336, 0.0022, 0.0569], ["S", 0.4997, 0.6675, 0.0003], ["S", 0.4996, 0.6683, 0.1137], ["Mo", 0.6656, 0.1668, 0.0571], ["S", 0.3339, 0.8346, 0.9999], ["S", 0.3331, 0.8342, 0.1136], ["Mo", 0.8315, 0.4997, 0.0567], ["S", 0.4992, 0.1673, 0.0003], ["S", 0.4986, 0.1668, 0.1137], ["Mo", 0.9992, 0.8343, 0.0567], ["S", 0.6652, 0.5007, 0.0003], ["S", 0.6653, 0.5013, 0.1139], ["Mo", 0.9996, 0.3327, 0.0564], ["S", 0.6673, 0.0022, 0.0001], ["S", 0.6663, 0.0013, 0.1139], ["O", 0.97, 0.6773, 0.5546], ["Si", 0.9617, 0.2538, 0.8412], ["Si", 0.5645, 0.2145, 0.3555], ["O", 0.171, 0.9128, 0.5926], ["O", 0.3508, 0.1965, 0.4759], ["Si", 0.608, 0.5282, 0.5733], ["Si", 0.8442, 0.2362, 0.5439], ["O", 0.4579, 0.1312, 0.7242], ["Si", 0.4587, 0.7838, 0.2927], ["O", 0.4193, 0.9255, 0.662], ["O", 0.8693, 0.798, 0.4716], ["O", 0.8954, 0.7464, 0.633], ["O", 0.6701, 0.2436, 0.4015], ["O", 0.6443, 0.2188, 0.3028], ["O", 0.7951, 0.8682, 0.3107], ["O", 0.8229, 0.1118, 0.2701], ["Si", 0.5383, 0.9576, 0.3759], ["N", 0.9737, 0.191, 0.5315], ["O", 0.1496, 0.559, 0.4605], ["Si", 0.2972, 0.0767, 0.5843], ["Si", 0.4517, 0.4747, 0.6751], ["Si", 0.4452, 0.8455, 0.7874], ["N", 0.6287, 0.8277, 0.8936], ["Si", 0.5897, 0.0794, 0.552], ["O", 0.3508, 0.1313, 0.6394], ["O", 0.5183, 0.6908, 0.2681], ["Si", 0.8974, 0.4177, 0.7668], ["O", 0.5432, 0.9464, 0.2712], ["N", 0.4299, 0.7023, 0.4616], ["O", 0.4667, 0.3644, 0.7098], ["O", 0.1653, 0.7936, 0.3768], ["O", 0.6346, 0.5907, 0.3235], ["N", 0.791, 0.7587, 0.7189], ["N", 0.7078, 0.1782, 0.5035], ["N", 0.4747, 0.7896, 0.3573], ["O", 0.5162, 0.3315, 0.3563], ["O", 0.5921, 0.9912, 0.431], ["Si", 0.7311, 0.104, 0.7667], ["Si", 0.179, 0.7627, 0.2696], ["Si", 0.0442, 0.5106, 0.6646], ["O", 0.8258, 0.1168, 0.8129], ["O", 0.1837, 0.4878, 0.3724], ["N", 0.4384, 0.0362, 0.3619], ["O", 0.4528, 0.5437, 0.3941], ["N", 0.9533, 0.2515, 0.9011], ["Si", 0.2961, 0.4361, 0.3656], ["O", 0.3028, 0.3906, 0.6466], ["Si", 0.1002, 0.119, 0.385], ["Si", 0.0416, 0.1071, 0.569], ["O", 0.2609, 0.1664, 0.7627], ["N", 0.5933, 0.5662, 0.6346], ["O", 0.0916, 0.7383, 0.2186], ["O", 0.6843, 0.6814, 0.5465], ["O", 0.5268, 0.7562, 0.7917], ["Si", 0.8822, 0.5154, 0.575], ["O", 0.3993, 0.4727, 0.8093], ["O", 0.2134, 0.8992, 0.6999], ["Si", 0.2778, 0.5535, 0.4882], ["O", 0.7708, 0.2607, 0.7485], ["Si", 0.2555, 0.9489, 0.3516], ["O", 0.7646, 0.007, 0.7256], ["O", 0.9666, 0.3929, 0.8141], ["Si", 0.7568, 0.6552, 0.6655], ["O", 0.9844, 0.3092, 0.4354], ["Si", 0.8434, 0.0304, 0.3173], ["O", 0.0645, 0.3859, 0.6431], ["Si", 0.0028, 0.816, 0.5867], ["N", 0.0995, 0.2378, 0.8175], ["O", 0.3296, 0.9015, 0.484], ["O", 0.1758, 0.4104, 0.2279], ["Si", 0.2831, 0.7969, 0.692], ["O", 0.7156, 0.4664, 0.571], ["O", 0.5662, 0.0055, 0.7764], ["O", 0.191, 0.6581, 0.6608], ["O", 0.1804, 0.0347, 0.3704], ["O", 0.9957, 0.1118, 0.3404], ["Si", 0.4065, 0.082, 0.4879], ["O", 0.3533, 0.4456, 0.3107], ["Si", 0.1347, 0.294, 0.6585], ["Si", 0.8316, 0.9111, 0.4468], ["O", 0.9262, 0.515, 0.6311], ["Si", 0.3234, 0.2956, 0.5159], ["O", 0.7595, 0.9269, 0.4971], ["Si", 0.9403, 0.6261, 0.2454], ["O", 0.4588, 0.5882, 0.7156], ["O", 0.7043, 0.0419, 0.3449], ["Si", 0.6053, 0.4879, 0.3861], ["O", 0.3322, 0.7686, 0.744], ["O", 0.3587, 0.8385, 0.8357], ["O", 0.2264, 0.2805, 0.3874], ["O", 0.5503, 0.4466, 0.8833], ["O", 0.7519, 0.5304, 0.6992], ["O", 0.2974, 0.6556, 0.5354], ["O", 0.9688, 0.5281, 0.3918], ["N", 0.9963, 0.0753, 0.437], ["O", 0.8412, 0.6944, 0.2596], ["O", 0.8945, 0.7174, 0.3571], ["O", 0.9949, 0.0067, 0.7571], ["O", 0.4643, 0.4226, 0.5428], ["O", 0.5133, 0.4503, 0.2387], ["O", 0.5244, 0.9111, 0.5421], ["O", 0.8546, 0.5376, 0.7818], ["O", 0.9178, 0.4064, 0.5472], ["Si", 0.3986, 0.8069, 0.5057], ["N", 0.7124, 0.8025, 0.8895], ["Si", 0.8089, 0.8248, 0.5245], ["O", 0.0029, 0.4858, 0.7212], ["O", 0.3027, 0.7258, 0.2731], ["Si", 0.0462, 0.2357, 0.4733], ["O", 0.8407, 0.4792, 0.2194], ["Si", 0.3636, 0.0325, 0.6804], ["Si", 0.1191, 0.174, 0.7649], ["Si", 0.6158, 0.1465, 0.4523], ["N", 0.2184, 0.1646, 0.5567], ["O", 0.1103, 0.2529, 0.7155], ["N", 0.9461, 0.9246, 0.5624], ["Si", 0.013, 0.665, 0.3576], ["Si", 0.8456, 0.9235, 0.7335], ["Si", 0.0662, 0.4694, 0.4139], ["Si", 0.4989, 0.5391, 0.2816], ["Si", 0.5287, 0.4428, 0.8254], ["Si", 0.7708, 0.6023, 0.7532], ["N", 0.2308, 0.3714, 0.4878], ["Si", 0.5181, 0.7186, 0.409], ["O", 0.2343, 0.9194, 0.2928], ["N", 0.6429, 0.5856, 0.7902], ["Si", 0.4249, 0.2424, 0.7498], ["Si", 0.6736, 0.0941, 0.2885], ["O", 0.047, 0.1493, 0.6266], ["N", 0.4431, 0.1036, 0.5514], ["N", 0.0304, 0.6335, 0.2986], ["O", 0.5116, 0.3009, 0.8003], ["Si", 0.5021, 0.6073, 0.7734], ["O", 0.6945, 0.815, 0.4091], ["O", 0.7289, 0.1478, 0.5889], ["Si", 0.7994, 0.7232, 0.3128], ["H", 0.5786, 0.4895, 0.2118], ["H", 0.1805, 0.326, 0.2317], ["H", 0.8659, 0.4506, 0.1892], ["H", 0.1732, 0.4207, 0.1929], ["H", 0.4115, 0.879, 0.8651], ["H", 0.9478, 0.3323, 0.9167], ["H", 0.1914, 0.3017, 0.8347], ["H", 0.5765, 0.3843, 0.8985]]}, "structure_after_r2scan": {"lattice_angstrom": [[11.0, 0.0, 0.0], [-5.5, 9.526, 0.0], [0.0, 0.0, 27.379]], "sites_fractional": [["Mo", 0.1565, 0.6487, 0.055], ["S", 0.8221, 0.3143, 0.9987], ["S", 0.824, 0.3151, 0.1124], ["Mo", 0.3231, 0.982, 0.0557], ["S", 0.9892, 0.6485, 0.9982], ["S", 0.9896, 0.6484, 0.1117], ["Mo", 0.1558, 0.1485, 0.0556], ["S", 0.8233, 0.8157, 0.9988], ["S", 0.8234, 0.8156, 0.1128], ["Mo", 0.3231, 0.4821, 0.0552], ["S", 0.9896, 0.1485, 0.9979], ["S", 0.9902, 0.1492, 0.1127], ["Mo", 0.4899, 0.8154, 0.0556], ["S", 0.1561, 0.4812, 0.9978], ["S", 0.1558, 0.4822, 0.1116], ["Mo", 0.4894, 0.3151, 0.0559], ["S", 0.1565, 0.9821, 0.9985], ["S", 0.1563, 0.982, 0.1127], ["Mo", 0.6563, 0.649, 0.0557], ["S", 0.3229, 0.315, 0.9984], ["S", 0.3225, 0.3157, 0.1127], ["Mo", 0.8238, 0.9828, 0.0557], ["S", 0.4902, 0.6491, 0.9984], ["S", 0.4894, 0.6485, 0.1126], ["Mo", 0.656, 0.1483, 0.0559], ["S", 0.3238, 0.816, 0.9983], ["S", 0.3226, 0.8146, 0.1126], ["Mo", 0.823, 0.4817, 0.0556], ["S", 0.4897, 0.1487, 0.9988], ["S", 0.4893, 0.1484, 0.1129], ["Mo", 0.9899, 0.8155, 0.0555], ["S", 0.6562, 0.4817, 0.9988], ["S", 0.6566, 0.4824, 0.1128], ["Mo", 0.9898, 0.3143, 0.055], ["S", 0.657, 0.9828, 0.9987], ["S", 0.6565, 0.9818, 0.1128], ["O", 0.9733, 0.6882, 0.5506], ["Si", 0.9695, 0.2697, 0.8414], ["Si", 0.5675, 0.2067, 0.355], ["O", 0.1652, 0.9241, 0.5925], ["O", 0.3603, 0.2162, 0.4788], ["Si", 0.6165, 0.55, 0.5698], ["Si", 0.8409, 0.2407, 0.5446], ["O", 0.456, 0.1349, 0.7256], ["Si", 0.4607, 0.7908, 0.2941], ["O", 0.4223, 0.9315, 0.6644], ["O", 0.8652, 0.8065, 0.459], ["O", 0.8923, 0.7613, 0.628], ["O", 0.6623, 0.2389, 0.405], ["O", 0.6622, 0.2125, 0.3074], ["O", 0.8132, 0.8626, 0.3171], ["O", 0.8502, 0.1061, 0.2983], ["Si", 0.5166, 0.9471, 0.3811], ["N", 0.9721, 0.2009, 0.5348], ["O", 0.1377, 0.5544, 0.4559], ["Si", 0.2947, 0.0873, 0.586], ["Si", 0.455, 0.483, 0.6726], ["Si", 0.454, 0.8523, 0.7896], ["N", 0.6639, 0.8527, 0.8873], ["Si", 0.5848, 0.0831, 0.5539], ["O", 0.3451, 0.1331, 0.6422], ["O", 0.5162, 0.6906, 0.273], ["Si", 0.9001, 0.4258, 0.7646], ["O", 0.5698, 0.9505, 0.2753], ["N", 0.4102, 0.705, 0.4628], ["O", 0.4791, 0.3758, 0.7067], ["O", 0.1644, 0.7739, 0.376], ["O", 0.6306, 0.5835, 0.3254], ["N", 0.7951, 0.7712, 0.7164], ["N", 0.7011, 0.1796, 0.5053], ["N", 0.4457, 0.7812, 0.3589], ["O", 0.5295, 0.33, 0.3512], ["O", 0.5567, 0.9773, 0.438], ["Si", 0.7336, 0.1146, 0.7681], ["Si", 0.1801, 0.7697, 0.2689], ["Si", 0.0512, 0.5177, 0.662], ["O", 0.8323, 0.1313, 0.8133], ["O", 0.156, 0.44, 0.3717], ["N", 0.4314, 0.0326, 0.3613], ["O", 0.424, 0.5382, 0.3935], ["N", 0.9709, 0.2784, 0.9008], ["Si", 0.2875, 0.4166, 0.3639], ["O", 0.3022, 0.392, 0.6469], ["Si", 0.1334, 0.1256, 0.3976], ["Si", 0.0408, 0.1137, 0.5675], ["O", 0.2642, 0.1844, 0.7581], ["N", 0.5948, 0.5824, 0.6319], ["O", 0.0894, 0.7449, 0.2182], ["O", 0.6965, 0.6979, 0.5397], ["O", 0.5419, 0.7692, 0.7885], ["Si", 0.8869, 0.5288, 0.5729], ["O", 0.4073, 0.4867, 0.8082], ["O", 0.2129, 0.898, 0.7015], ["Si", 0.2627, 0.5612, 0.4896], ["O", 0.7686, 0.2689, 0.7489], ["Si", 0.2489, 0.9371, 0.3554], ["O", 0.7652, 0.0179, 0.7265], ["O", 0.9731, 0.4052, 0.8114], ["Si", 0.7587, 0.67, 0.662], ["O", 0.9665, 0.2986, 0.4416], ["Si", 0.8694, 0.0138, 0.3464], ["O", 0.0661, 0.3905, 0.6394], ["Si", 0.9992, 0.8267, 0.5811], ["N", 0.1055, 0.2509, 0.8168], ["O", 0.3154, 0.9126, 0.4871], ["O", 0.2183, 0.4561, 0.2267], ["Si", 0.2884, 0.8006, 0.6943], ["O", 0.7214, 0.4842, 0.5716], ["O", 0.5694, 0.0152, 0.7802], ["O", 0.2042, 0.6599, 0.6633], ["O", 0.1827, 0.0125, 0.3856], ["O", 0.0377, 0.1116, 0.3494], ["Si", 0.4007, 0.0924, 0.4908], ["O", 0.3482, 0.4356, 0.3092], ["Si", 0.1323, 0.2958, 0.6568], ["Si", 0.8037, 0.9003, 0.4294], ["O", 0.9441, 0.5387, 0.6281], ["Si", 0.325, 0.3124, 0.5177], ["O", 0.7576, 0.9368, 0.4844], ["Si", 0.9425, 0.6229, 0.2451], ["O", 0.4602, 0.5949, 0.7138], ["O", 0.6781, 0.0262, 0.3595], ["Si", 0.609, 0.4769, 0.3846], ["O", 0.3367, 0.7776, 0.7473], ["O", 0.3711, 0.8313, 0.84], ["O", 0.2724, 0.2784, 0.3877], ["O", 0.5597, 0.4643, 0.8812], ["O", 0.7601, 0.5457, 0.6945], ["O", 0.2747, 0.6666, 0.5351], ["O", 0.9581, 0.5036, 0.3865], ["N", 0.0552, 0.1092, 0.4505], ["O", 0.8331, 0.6765, 0.2607], ["O", 0.8876, 0.6886, 0.3569], ["O", 0.9958, 0.0182, 0.7574], ["O", 0.4695, 0.4383, 0.5433], ["O", 0.5176, 0.4593, 0.238], ["O", 0.5137, 0.9146, 0.5427], ["O", 0.8599, 0.548, 0.7778], ["O", 0.9105, 0.4113, 0.5462], ["Si", 0.3855, 0.8147, 0.5055], ["N", 0.7579, 0.8471, 0.8784], ["Si", 0.8156, 0.842, 0.5119], ["O", 0.0008, 0.4858, 0.7175], ["O", 0.316, 0.752, 0.267], ["Si", 0.0523, 0.2423, 0.4768], ["O", 0.8477, 0.4786, 0.2162], ["Si", 0.3611, 0.0347, 0.6821], ["Si", 0.1199, 0.1862, 0.7636], ["Si", 0.6067, 0.1436, 0.4548], ["N", 0.2224, 0.1799, 0.5588], ["O", 0.102, 0.2598, 0.7142], ["N", 0.9475, 0.9347, 0.554], ["Si", 0.0129, 0.6476, 0.3556], ["Si", 0.8473, 0.9344, 0.7329], ["Si", 0.0509, 0.447, 0.4131], ["Si", 0.4952, 0.5375, 0.283], ["Si", 0.5362, 0.4552, 0.8235], ["Si", 0.7771, 0.6136, 0.7491], ["N", 0.2313, 0.3884, 0.4924], ["Si", 0.4833, 0.7023, 0.4085], ["O", 0.2186, 0.917, 0.2963], ["N", 0.6491, 0.5938, 0.7866], ["Si", 0.4292, 0.2545, 0.7475], ["Si", 0.6961, 0.0847, 0.3029], ["O", 0.0451, 0.1471, 0.6269], ["N", 0.4412, 0.1122, 0.5543], ["N", 0.0373, 0.6278, 0.296], ["O", 0.5126, 0.3105, 0.799], ["Si", 0.5095, 0.6173, 0.7708], ["O", 0.6502, 0.7681, 0.4087], ["O", 0.7246, 0.1525, 0.5902], ["Si", 0.7987, 0.7117, 0.3146], ["H", 0.6004, 0.5009, 0.2179], ["H", 0.182, 0.3563, 0.2246], ["H", 0.8906, 0.4326, 0.1993], ["H", 0.2225, 0.485, 0.193], ["H", 0.4234, 0.8603, 0.87], ["H", 0.9447, 0.3476, 0.9146], ["H", 0.199, 0.3177, 0.8326], ["H", 0.6032, 0.4202, 0.8985]]}, "definitions": "The barrier for holes is the channel's valence edge less the insulator's, and that for electrons is the insulator's conduction edge less the channel's. By our own rule, the glass's valence edge passes over one filled level for every 20 anions, which in oxides usually puts it 0.2 to 0.7 eV under the highest, and with nitrogen can put it further. Its conduction edge passes over up to as many empty levels that are spread over fewer than ten atoms.", "run_times": ["r²SCAN and HSE06 on the channel in our DFT code, 2 runs (3 to 12 atoms): 8 to 30 s each on 16 vCPUs (AMD EPYC, Intel Xeon).", "melt, quench and vibrations of the glass with PET-MAD, 6 runs (121 atoms): 1,526 to 1,768 s each on 4 vCPUs (Intel Xeon).", "r²SCAN relaxation of the glass in our DFT code, 6 runs (121 atoms): 119 to 493 s each on 16 vCPUs (AMD EPYC, Intel Xeon).", "levels of the glass in our DFT code, once with HSE06 and twice with dielectric-dependent PBE0, 6 runs (121 atoms): 172 to 542 s each on 16 vCPUs (AMD EPYC, Intel Xeon).", "melt and quench of the film with PET-MAD, 16 runs (144 atoms): 1,155 to 2,619 s each on 4 vCPUs (AMD EPYC, Intel Xeon).", "relaxation of the sheet on the film with PET-MAD and D3, 16 runs (180 atoms): 398 to 888 s each on 4 vCPUs (AMD EPYC).", "r²SCAN+rVV10 relaxation of the stack in our DFT code, 16 runs (180 atoms): 59 to 148 s each on 16 vCPUs (AMD EPYC, Intel Xeon)."]}